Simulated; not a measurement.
{"formula": "FeAsO4", "space_group": "P-1", "property": "pair of antisites", "of": {"defect": "As and Fe on each other's sites", "charge": 0}, "method": {"name": "r²SCAN+U (U = 2.5 eV on Fe) supercell, relaxed in a fixed cell", "program": "dft", "known_error": "It wasn't checked against measurement; in our tests larger cells changed it by up to 0.52 eV, and may change it by more where the two atoms aren't neighbours or leave their sites."}, "notes": ["Two nearby atoms of unlike elements, from among As and Fe, were exchanged in an antiferromagnetic supercell of 96 atoms that repeats every 10.6 Å, and all atoms were relaxed in the fixed cell.", "Only the neutral defect was calculated, though in a crystal with a gap a charged one may cost less.", "The remaining notes are on the crystal's structure and ground state.", "In our tests on oxides, the gap in r²SCAN with a U missed measured ones by 0.5 eV on average, and was about as often too wide as too narrow.", "r²SCAN+U can choose the wrong magnetic order, or give one to a crystal that really has none."], "caution": "Some of these results are doubtful; see the notes after them.", "values": {"energy_to_exchange_two_nearby_atoms_eV": 2.84}, "structure": {"cell": {"a": 5.308, "b": 5.394, "c": 6.503, "alpha": 72.18, "beta": 86.59, "gamma": 68.7}, "sites": [["Fe", "2i", 0.2066, 0.2616, 0.2009], ["As", "2i", 0.167, 0.1323, 0.725], ["O", "2i", 0.0834, 0.3593, 0.8774], ["O", "2i", 0.1087, 0.9446, 0.293], ["O", "2i", 0.2594, 0.2873, 0.4846], ["O", "2i", 0.4223, 0.844, 0.865]], "relaxed_in": "r²SCAN+U (U = 2.5 eV on Fe)", "starting_structure": "a guess, made by putting other elements into another crystal's structure, and relaxing or resizing it with learned potentials"}, "ground_state": {"method": "r²SCAN+U", "program": "dft", "energy_above_hull_meV_per_atom": 0, "magnetic_order": "antiferromagnetic"}, "notes_on_the_results": {"notes": ["The cheapest pair is As–Fe (3.20 Å), whose exchange takes 2.84 eV.", "The mean distance to the atoms that were nearest to each site goes from 1.69 to 1.86 Å with Fe on As's site (4 O, which end at 1.79 to 1.99 Å) and from 1.96 to 1.81 Å with As on Fe's site (5 O, which end at 1.65 to 2.07 Å). The only distance that shortens by 0.4 Å or more, to under 3.6 Å, is O–O, from 3.52 to 3.03 Å.", "The exchanged atoms' moments: Fe −3.6 μB, against −3.9 on its own site. Each is counted in a sphere whose size follows the atom's shortest bond, so part of a change can come from that. The crystal's gap in r²SCAN+U is 3.07 eV, and the swap leaves 5.0 electrons in it, about 0.6 eV above the valence band. Its empty levels lie down to about 0.2 eV under the conduction band, and further filled levels lie up to about 0.3 eV above the valence band.", "With a U, electrons can settle in several states. Those beside the swap weren't fully searched, and no start moved an electron between atoms, so a lower state may have been missed.", "A learned potential (PET-OMat) gave DFT its first guesses, and found no other low minimum by pushing the atoms around this pair, leaving aside any in which it goes back. Also relaxed: As–Fe (3.27 Å), 0.53 eV higher; As–Fe (3.32 Å), 0.58 eV higher; As–Fe (3.41 Å), 0.81 eV higher."]}, "run_times": {"this_property": ["The learned potential PET-OMat, relaxations of a supercell with an antisite pair (96 atoms, 4 defect positions): 3.2 min on 16 vCPUs (Intel Xeon).", "r²SCAN+U relaxation in a fixed cell, 6 runs (96 atoms, 6 k-points, spin-polarised): from 72 s (6 steps) to 5.2 min (7 steps) on 16 vCPUs, summing to 12 min.", "r²SCAN+U single point, 7 runs (spin-polarised): from 6 s (24 atoms, 24 k-points) to 94 s (96 atoms, 6 k-points) on 16 vCPUs, summing to 6.4 min.", "Together these used 5.9 vCPU-hours.", "Its runs, timed or not, include those on the perfect crystal."]}}